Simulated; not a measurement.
{"formula": "BaTe3", "space_group": "P-42_1m", "property": "band gap under pressure", "method": {"name": "r²SCAN+rVV10, from cells of slightly less and more volume with the shape and atoms relaxed, at 0 K", "program": "dft", "known_error": "In our tests of r²SCAN on nine mostly stiff crystals without moments, the gap's dE/d ln V was on average 1.0 eV from the measured one and its dE/dP 7 meV per GPa, though a soft crystal's error per GPa can be many times that."}, "notes": ["The slopes leave out spin–orbit coupling, which can change them.", "The remaining notes are on the crystal's structure and ground state.", "Without spin–orbit coupling, a narrow gap in r²SCAN+rVV10 of a compound of Sb, Te, Hg or Tl can be too wide as well as too narrow."], "caution": "Some of these results are doubtful; see the notes after them.", "values": {"gap_slope_with_pressure_meV_per_GPa": -21.0, "gap_slope_with_log_volume_eV": 0.61, "least_direct_gap_slope_with_log_volume_eV": -0.37, "hydrostatic_bulk_modulus_GPa": 29.2}, "structure": {"cell": {"a": 7.967, "c": 4.415}, "sites": [["Ba", "2a", 0, 0, 0], ["Te", "2c", 0, 0.5, 0.1175], ["Te", "4e", 0.2001, 0.7001, 0.4961]], "relaxed_in": "r²SCAN+rVV10", "starting_structure": "a calculated one from the Materials Project"}, "ground_state": {"method": "r²SCAN+rVV10", "program": "dft", "energy_above_hull_meV_per_atom": 0, "band_gap_eV": 1.1, "band_gap_with_spin_orbit_eV": 1.0, "magnetic_order": "none"}, "notes_on_the_results": {"notes": ["With 2% less and more volume (steps of 0.02 in ln V), and the shape and atoms relaxed, the pressure changes by +0.61 and −0.56 GPa, which is a bulk modulus of 29.2 GPa. Each 1% of volume changes a by 0.30% and c by 0.40%.", "The r²SCAN+rVV10 gap changes by −11 meV when squeezed and by +13 meV when stretched, so dE/d ln V is 0.61 eV and dE/dP is −21.0 meV per GPa.", "The least direct gap changes by +9 meV when squeezed and by −6 meV when stretched, so its dE/d ln V is −0.37 eV and its dE/dP is 12.6 meV per GPa.", "A slope of under 1 eV in the volume is within the method's error, so even its sign is unsure."]}, "run_times": {"this_property": ["r²SCAN+rVV10 relaxation in a fixed cell, 5 runs (8 atoms, 160 k-points): from 6 s (1 step) to 13 s (5 steps) on 16 vCPUs (AMD EPYC), summing to 49 s.", "r²SCAN+rVV10 single point with band energies, 3 runs (8 atoms, bands at 34 k-points): from 13 s (32 k-points) to 14 s (45 k-points) on 4 vCPUs (AMD EPYC), summing to 40 s.", "Together these used 16 vCPU-minutes."]}}